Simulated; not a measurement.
{"material": "Mo(110) on Al-ended Ti₃AlC₂(0001) (312 MAX structure)", "family": "metal films on conducting carbides and nitrides", "design": {"metal": "Mo(110)", "substrate": "Ti3AlC2(0001):Al"}, "interface": "Mo(110) on Al-ended Ti₃AlC₂(0001) (312 MAX structure)", "metal_structure": "bcc", "model": "A clean film on a clean face, at 0 K. It is strained to a common cell with at least six of its atoms to a layer, and never to a smaller one or a multiple of that, even where the two lattices match, so it usually meets the face at many different sites. The work of adhesion is the work to part them, or twice the metal's surface energy if that is less. The contact angle follows from it by the Young–Dupré equation.", "method": "r²SCAN+rVV10 with PAW at 450 eV, in the DFT code. The learned potential PET-MAD searched for the face's reconstruction and the film's placing, and DFT relaxed the lowest that it found, with the ceramic's lower half held and the film's outer layers rigid. There is no dipole correction. Each material's crystal and surface energy, and an insulator's band edges, were calculated once beforehand, and aren't among this design's timed runs.", "check_against_measurements": {"summary": "The work of adhesion was compared with published wetting, mostly read at second hand (Samsonov 1980, Xiao 1996, Nicholas 1998, Frage 2002, and others). Nearly all is of liquid drops, whose works were divided by 0.78, the median ratio of the liquids' measured tensions to the calculated surface energies. Only six pairs on these crystals were scored, too few for a verdict. Changes between Ag, Cu, Co and Ni on TiN were 0.89 J/m² off, against 1.68 for predicting none. The one change of substrate was 2.7 J/m² off, against a single doubtful angle for Co on ZrN, so the least change is supported only for a change of metal. On TiN and TiC, Ag, Cu, Co and Sn came out 0.5 to 1.2 J/m² too high. Pairs that reacted in the laboratory or were disputed were left out, though some are allowed here, such as Co on TiC. The angle was not scored, and the height is unchecked. Those six are all on the rock salt structure. Two that were found later, Cu on Mo₂C and Ag on Ti₂SnC, were missed by 0.1 and 0.2 J/m². The second was calculated to wet fully, so its value is just twice silver's surface energy. The other structures are unchecked, as are films of Sb, Bi and compounds.", "properties": {"work of adhesion": {"bar": "missed, with an error in a change of 1.30 J/m² where at most 0.45 was allowed, on 4 independent changes where 8 were needed", "least_change_taken_as_resolved": "1.5 J/m²"}}}, "warnings": ["This face's ending names its highest atoms, or an ionic crystal's highest cation, which needn't make up its whole outer plane."], "work_of_adhesion_J_per_m2": 4.16, "work_to_part_J_per_m2": 4.16, "work_to_part_before_sides_relax_J_per_m2": 4.6, "work_to_part_by_PET_MAD_J_per_m2": 3.88, "given_back_as_sides_relax_J_per_m2": {"film": 0.08, "ceramic": 0.35}, "contact_angle_degrees": 76, "metal_surface_energy_J_per_m2": 3.37, "ceramic_surface_energy_mean_of_both_faces_J_per_m2": 2.29, "first_layer_above_highest_ceramic_atom_angstrom": 2.19, "first_layer_to_nearest_ceramic_atom": {"Mo–Ti": {"least_angstrom": 4.5, "mean_angstrom": 4.65, "film_atoms": 6, "film_atoms_near_the_least": 6, "near_means_within_angstrom": 0.35}, "Mo–C": {"least_angstrom": 5.58, "mean_angstrom": 5.73, "film_atoms": 6, "film_atoms_near_the_least": 6, "near_means_within_angstrom": 0.35}, "Mo–Al": {"least_angstrom": 2.57, "mean_angstrom": 2.7, "film_atoms": 6, "film_atoms_near_the_least": 6, "near_means_within_angstrom": 0.35}}, "in_the_top_angstrom_of_a_cell_of_the_bare_face": "1 Al", "area_angstrom2": 40.6, "film_principal_strains": [-0.0052, -0.0253], "angle_as_laid_between_film_shortest_in_plane_bond_and_face_shortest_repeat_degrees": 19.1, "k_mesh": [5, 3, 1], "crystals": ["Ti₃AlC₂ is indexed in P63/mmc, with a = 3.064 Å, c = 18.600 Å, as DFT relaxed it. It started from the Materials Project's entry mp-3747, which PET-MAD relaxed first."], "structure_relaxed_by_PET_MAD": {"cell_angstrom": [[-4.596, 2.653, 0.0], [-1.532, -7.96, 0.0], [0.0, 0.0, 36.321]], "elements": ["Ti", "Ti", "Ti", "Ti", "Ti", "C", "C", "C", "C", "C", "Ti", "Ti", "Ti", "Ti", "Ti", "C", "C", "C", "C", "C", "Ti", "Ti", "Ti", "Ti", "Ti", "Al", "Al", "Al", "Al", "Al", "Ti", "Ti", "Ti", "Ti", "Ti", "C", "C", "C", "C", "C", "Ti", "Ti", "Ti", "Ti", "Ti", "C", "C", "C", "C", "C", "Ti", "Ti", "Ti", "Ti", "Ti", "Al", "Al", "Al", "Al", "Al", "Mo", "Mo", "Mo", "Mo", "Mo", "Mo", "Mo", "Mo", "Mo", "Mo", "Mo", "Mo", "Mo", "Mo", "Mo", "Mo", "Mo", "Mo", "Mo", "Mo", "Mo", "Mo", "Mo", "Mo"], "positions_angstrom": [[-1.532, -6.191, 5.5], [-4.596, -0.884, 5.5], [-3.064, -3.538, 5.5], [-4.596, -6.191, 5.5], [-1.532, -0.884, 5.5], [-4.596, -4.422, 6.523], [-3.064, -1.769, 6.523], [-1.532, -4.422, 6.523], [-1.532, 0.884, 6.523], [-4.596, 0.884, 6.523], [-3.064, -5.307, 7.852], [-1.532, -2.654, 7.852], [-4.596, -2.654, 7.852], [-4.596, 2.653, 7.852], [-3.064, -0.0, 7.852], [-1.532, -6.192, 9.13], [-4.596, -0.885, 9.13], [-3.064, -3.538, 9.13], [-3.064, 1.769, 9.13], [-1.532, -0.885, 9.13], [-4.596, -4.423, 10.205], [-3.064, -1.769, 10.205], [-1.532, -4.423, 10.205], [-1.532, 0.884, 10.205], [-4.596, 0.884, 10.205], [-3.064, -5.307, 12.492], [-1.532, -2.653, 12.492], [-4.596, -2.653, 12.492], [0.0, 0.0, 12.492], [-3.064, 0.0, 12.492], [-4.594, -4.421, 14.783], [-3.064, -1.773, 14.786], [-1.532, -4.424, 14.782], [-1.532, 0.88, 14.781], [-4.595, 0.88, 14.781], [-1.532, -6.194, 15.856], [-4.6, -0.888, 15.859], [-3.064, -3.538, 15.862], [-3.061, 1.765, 15.852], [-1.531, -0.894, 15.855], [-3.056, -5.3, 17.148], [-1.527, -2.662, 17.172], [-4.608, -2.64, 17.172], [0.004, -0.008, 17.147], [-3.073, -0.012, 17.164], [-4.612, -4.415, 18.436], [-3.085, -1.752, 18.464], [-1.522, -4.419, 18.496], [-1.532, 0.867, 18.408], [-4.576, 0.855, 18.468], [-1.586, -6.222, 19.531], [-4.594, -0.886, 19.624], [-3.1, -3.517, 19.508], [-3.017, 1.783, 19.491], [-1.505, -0.896, 19.503], [-2.808, -4.935, 21.863], [-2.238, -2.248, 21.903], [-4.889, -3.206, 21.905], [0.257, -0.782, 21.877], [-2.055, 0.493, 21.856], [-6.003, -1.515, 24.064], [-5.566, 1.16, 24.12], [-6.546, -4.15, 23.98], [-8.292, -0.213, 24.144], [-7.892, 2.441, 24.093], [-8.871, -2.868, 24.021], [-7.435, -2.209, 26.311], [-6.933, 0.463, 26.35], [-6.438, 3.137, 26.307], [-5.156, -3.529, 26.318], [-4.641, -0.86, 26.321], [-4.133, 1.813, 26.318], [-6.048, -1.524, 28.598], [-5.537, 1.13, 28.598], [-6.558, -4.177, 28.598], [-8.346, -0.197, 28.598], [-7.835, 2.456, 28.598], [-8.856, -2.851, 28.598], [-7.452, -2.187, 30.821], [-6.941, 0.466, 30.821], [-6.431, 3.12, 30.821], [-5.154, -3.514, 30.821], [-4.643, -0.86, 30.821], [-4.133, 1.793, 30.821]]}, "structure_relaxed_by_DFT": {"cell_angstrom": [[-4.596, 2.653, 0.0], [-1.532, -7.96, 0.0], [0.0, 0.0, 36.321]], "elements": ["Ti", "Ti", "Ti", "Ti", "Ti", "C", "C", "C", "C", "C", "Ti", "Ti", "Ti", "Ti", "Ti", "C", "C", "C", "C", "C", "Ti", "Ti", "Ti", "Ti", "Ti", "Al", "Al", "Al", "Al", "Al", "Ti", "Ti", "Ti", "Ti", "Ti", "C", "C", "C", "C", "C", "Ti", "Ti", "Ti", "Ti", "Ti", "C", "C", "C", "C", "C", "Ti", "Ti", "Ti", "Ti", "Ti", "Al", "Al", "Al", "Al", "Al", "Mo", "Mo", "Mo", "Mo", "Mo", "Mo", "Mo", "Mo", "Mo", "Mo", "Mo", "Mo", "Mo", "Mo", "Mo", "Mo", "Mo", "Mo", "Mo", "Mo", "Mo", "Mo", "Mo", "Mo"], "positions_angstrom": [[-1.532, -6.191, 5.5], [-4.596, -0.884, 5.5], [-3.064, -3.538, 5.5], [-4.596, -6.191, 5.5], [-1.532, -0.884, 5.5], [-4.596, -4.422, 6.523], [-3.064, -1.769, 6.523], [-1.532, -4.422, 6.523], [-1.532, 0.884, 6.523], [-4.596, 0.884, 6.523], [-3.064, -5.307, 7.852], [-1.532, -2.654, 7.852], [-4.596, -2.654, 7.852], [-4.596, 2.653, 7.852], [-3.064, -0.0, 7.852], [-1.532, -6.192, 9.13], [-4.596, -0.885, 9.13], [-3.064, -3.538, 9.13], [-3.064, 1.769, 9.13], [-1.532, -0.885, 9.13], [-4.596, -4.423, 10.205], [-3.064, -1.769, 10.205], [-1.532, -4.423, 10.205], [-1.532, 0.884, 10.205], [-4.596, 0.884, 10.205], [-3.064, -5.307, 12.492], [-1.532, -2.653, 12.492], [-4.596, -2.653, 12.492], [0.0, 0.0, 12.492], [-3.064, 0.0, 12.492], [-4.596, -4.42, 14.773], [-3.068, -1.771, 14.778], [-1.534, -4.422, 14.775], [-1.534, 0.881, 14.772], [-4.597, 0.881, 14.775], [-1.533, -6.191, 15.849], [-4.601, -0.885, 15.854], [-3.066, -3.535, 15.855], [-3.063, 1.768, 15.844], [-1.534, -0.89, 15.849], [-3.059, -5.301, 17.128], [-1.532, -2.659, 17.147], [-4.609, -2.646, 17.15], [0.002, -0.007, 17.127], [-3.071, -0.008, 17.144], [-4.608, -4.415, 18.41], [-3.087, -1.753, 18.439], [-1.526, -4.416, 18.465], [-1.531, 0.871, 18.387], [-4.583, 0.861, 18.445], [-1.577, -6.229, 19.504], [-4.6, -0.886, 19.589], [-3.094, -3.519, 19.483], [-3.022, 1.787, 19.466], [-1.512, -0.893, 19.477], [-2.822, -4.971, 21.812], [-2.158, -2.294, 21.848], [-4.863, -3.155, 21.836], [0.249, -0.614, 21.814], [-2.146, 0.491, 21.809], [-5.982, -1.519, 24.035], [-5.552, 1.172, 24.08], [-6.534, -4.132, 23.952], [-8.272, -0.218, 24.099], [-7.893, 2.445, 24.079], [-8.87, -2.876, 24.007], [-7.425, -2.196, 26.273], [-6.924, 0.466, 26.308], [-6.43, 3.135, 26.27], [-5.144, -3.524, 26.278], [-4.634, -0.86, 26.285], [-4.127, 1.813, 26.282], [-6.036, -1.521, 28.534], [-5.525, 1.132, 28.534], [-6.546, -4.175, 28.534], [-8.334, -0.194, 28.534], [-7.823, 2.459, 28.534], [-8.844, -2.848, 28.534], [-7.44, -2.185, 30.757], [-6.93, 0.469, 30.757], [-6.419, 3.122, 30.757], [-5.142, -3.511, 30.757], [-4.632, -0.858, 30.757], [-4.121, 1.796, 30.757]]}, "run_times": ["search of a film's placings with PET-MAD (84 atoms): 48 s on 16 vCPUs (AMD EPYC).", "r²SCAN+rVV10 relaxation of a slab, 5 runs (24 to 84 atoms): 90 to 453 s each on 16 vCPUs (AMD EPYC, Intel Xeon)."]}